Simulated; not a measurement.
{"formula": "MgV2O2(BO3)", "space_group": "Pbam", "property": "relaxed structure and formation energy", "method": {"name": "r²SCAN+U (U = 1 eV on V)", "program": "dft", "known_error": "On oxides and halides with a U in our tests, it missed measured formation enthalpies by 0.03 eV per atom and volumes by 1% on average. Its competing phases and elements may have used any of our builds. Put on one zero, their energies agreed within 0.13 meV per atom in nine of ten, but about one magnetic run in fifty ended in another state."}, "notes": ["A learned potential took the relaxation's first steps, and DFT finished it. No distortion of lower symmetry was looked for, except any that an order of spins or orbitals brings, so the crystal may be unstable against one.", "The hull is built from a list of measured and predicted phases of these elements, in the same method. Most of those were relaxed by a learned potential and then loosely by DFT, which in a few left the potential's cell as it was.", "The energies of the metals with a U, and of O₂, F₂ and Cl₂, each have a shift that is fitted to measured formation enthalpies.", "A label such as V1 counts that element's sites, in the structure's order.", "The formation energy is relative to hcp Mg, V's fitted energy, α-rhombohedral B and O₂'s fitted energy.", "Our list of phases has no other structure of this formula, so none was compared.", "Its gap is called direct or indirect in the zone of the magnetic cell, which is twice as large as the crystal's primitive cell and folds its bands.", "In our tests on oxides, the gap in r²SCAN with a U missed measured ones by 0.5 eV on average, and was about as often too wide as too narrow.", "r²SCAN+U can choose the wrong magnetic order, or give one to a crystal that really has none."], "caution": "Some of these results are doubtful; see the notes after them.", "values": {"formation_energy_eV_per_atom": -2.69, "energy_above_hull_meV_per_atom": 0, "band_gap_eV": 0.33, "gap_is_direct": false, "least_direct_gap_eV": 0.37, "density_g_per_cm3": 4.14, "volume_Å3_per_atom": 9.67, "magnetic_order": "antiferromagnetic", "kind_of_order_is_decided_in_this_method": true, "net_moment_μB_per_formula_unit": 0.0, "dimensions_of_bonding": 3, "is_polar": false, "nearest_neighbours_Å": {"B–O": 1.38, "Mg–O": 1.96, "V–O": 1.98}, "neighbours": {"Mg": "6 O (1 at 1.96, 1 at 2.07 and 4 at 2.12 Å) [MgO₆ octahedron, angles 83 to 98°]", "V1": "6 O (2 at 2.06 and 4 at 2.16 Å) [VO₆ octahedron, angles 83 to 97°]", "V2": "6 O (4 at 2.08 and 2 at 2.14 Å) and 2 V at 2.77 Å [VO₆ octahedron, angles 83 to 97°]", "V3": "6 O (2 at 1.98, 2 at 2.06 and 2 at 2.12 Å) and 1 V at 2.77 Å [VO₆ octahedron, angles 83 to 99°]", "B": "3 O (2 at 1.38 and 1 at 1.39 Å)", "O1": "1 Mg at 1.96 Å and 3 V (2 at 1.98 and 1 at 2.06 Å)", "O2": "4 V (2 at 2.06 and 2 at 2.08 Å) and 1 Mg at 2.07 Å", "O3 and O4": "1 B at 1.38 Å, 2 Mg at 2.12 Å and 1 V at 2.12 to 2.14 Å", "O5": "1 B at 1.39 Å and 3 V (1 at 2.12 and 2 at 2.16 Å)"}, "shortest_distances_of_other_pairs_Å": {"Mg–Mg": 3.02, "Mg–V": 3.14}, "lowest_mixture_of_other_formulas": [{"formula": "V3O2(BO3)", "space_group": "Pbam", "share_of_atoms": 0.5, "formation_energy_eV_per_atom": -2.472, "structure_is_from": "the Materials Project"}, {"formula": "Mg2VO2(BO3)", "space_group": "Pbam", "share_of_atoms": 0.5, "formation_energy_eV_per_atom": -2.877, "structure_is_by_analogy": true}], "energy_above_that_mixture_meV_per_atom": -15}, "structure": {"cell": {"a": 9.303, "b": 12.415, "c": 3.015}, "sites": [["Mg", "4g", 0.0019, 0.2785, 0], ["V", "2a", 0, 0, 0], ["V", "2d", 0, 0.5, 0.5], ["V", "4h", 0.2434, 0.1128, 0.5], ["B", "4h", 0.2269, 0.858, 0.5], ["O", "4g", 0.1116, 0.1436, 0], ["O", "4g", 0.1128, 0.5783, 0], ["O", "4h", 0.1249, 0.3554, 0.5], ["O", "4h", 0.1487, 0.7634, 0.5], ["O", "4h", 0.1547, 0.9556, 0.5]], "relaxed_in": "r²SCAN+U (U = 1 eV on V)", "before_relaxation": {"source": "a guess, made by putting other elements into another crystal's structure, and relaxing or resizing it with learned potentials", "space_group": "Pbam", "cell": {"a": 9.265, "b": 12.354, "c": 3.064}, "sites": [["Mg", "4g", 0.0044, 0.2811, 0], ["V", "2a", 0, 0, 0], ["V", "2d", 0, 0.5, 0.5], ["V", "4h", 0.2436, 0.1106, 0.5], ["B", "4h", 0.2227, 0.856, 0.5], ["O", "4g", 0.1082, 0.1425, 0], ["O", "4g", 0.1093, 0.5749, 0], ["O", "4h", 0.1283, 0.3559, 0.5], ["O", "4h", 0.1465, 0.7608, 0.5], ["O", "4h", 0.1476, 0.9539, 0.5]]}}, "notes_on_the_results": {"notes": ["Through its 6 O, Mg shares edges with 2 Mg and 4 V, and corners with 3 V and 4 B. Through its 6 O, V1 shares edges with 6 V, and corners with 2 Mg and 4 B. Through its 6 O, V2 shares edges with 4 Mg and 4 V, and corners with 4 V (V–O–V 163°) and 2 B. Through its 6 O, V3 shares edges with 2 Mg and 5 V, and corners with 2 Mg, 2 V (V–O–V 163°) and 2 B. Through its 3 O, B shares corners with 4 Mg and 5 V.", "The relaxed crystal is itself among the listed phases, one built by analogy with a form of MgFe₂BO₅.", "In its magnetic order, a distortion shifts atoms by up to 0.09 Å, which is averaged out in the structure that is given.", "Occupations of the d shells' natural orbitals, out of 1 for each spin, with U = 1 eV on V: V1, majority 0.97, 0.94, 0.93, 0.18, 0.14 and minority 0.15, 0.12, 0.05 × 2, 0.04; V2, majority 0.99 × 2, 0.68, 0.19, 0.17 and minority 0.16, 0.15, 0.09, 0.05 × 2; V3, majority 0.99 × 2, 0.29, 0.26, 0.19 and minority 0.21, 0.17, 0.10, 0.08, 0.07.", "The electrons with a U may settle in several states, and this is the lowest that a search found in this cell."]}, "run_times": {"relaxation_and_ground_state": ["The learned potential PET-OMat, first guess at the structure, which DFT may not use (36 atoms): 14 s on 4 vCPUs (AMD EPYC).", "r²SCAN+U single point, 5 runs (36 atoms): from 24 s (60 k-points, light settings) to 61 s (28 k-points, spin-polarised) on 4 vCPUs (AMD EPYC), summing to 3.8 min.", "r²SCAN+U single point, 58 runs (spin-polarised): from 15 s (36 atoms, 60 k-points, light settings) to 71 s (72 atoms, 60 k-points) on 16 vCPUs, summing to 28 min.", "r²SCAN+U search for the lowest filling of the orbitals, 3 runs (spin-polarised, light settings): from 2.1 min (72 atoms, 4 k-points) to 9.4 min (36 atoms, 10 k-points) on 4 vCPUs (AMD EPYC), summing to 19 min.", "r²SCAN+U relaxation, 4 runs (spin-polarised): from 60 s (36 atoms, 108 k-points, 6 steps) to 4.1 min (72 atoms, 45 k-points, 7 steps) on 16 vCPUs (AMD EPYC), summing to 8.5 min.", "r²SCAN+U single point with band energies, 2 runs (72 atoms, 60 k-points, spin-polarised): 95 s (bands at 18 k-points) and 3.8 min (bands at 68 k-points) on 16 vCPUs (AMD EPYC).", "Together these used 13 vCPU-hours."]}}